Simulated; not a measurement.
{"formula": "MgHfIrCu", "space_group": "F-43m", "property": "Bader charges", "method": {"name": "r²SCAN, with Bader's analysis of the density", "program": "our DFT code", "known_error": "In our tests on over 100 crystals, our DFT code's and VASP's mean charges of an element differed by 0.01 e in the median, and by about 0.3 e at most, in perchlorates, where our DFT code's match a calculation with all the electrons."}, "notes": ["A Bader charge is not an oxidation state: in a salt it's usually smaller, and in an alloy it also counts how the atoms share the space.", "Our own script averages the atoms' charges, and gives any maximum of the density on a bond between two like atoms of a non-metal or metalloid to those atoms.", "Electrons between the atoms, as in an electride, count as an atom's unless the density has a maximum there.", "The values leave out spin–orbit coupling."], "structure": {"cell": {"a": 6.347}, "sites": [["Mg", "4a", 0, 0, 0], ["Hf", "4b", 0.5, 0.5, 0.5], ["Ir", "4c", 0.25, 0.25, 0.25], ["Cu", "4d", 0.75, 0.75, 0.75]], "relaxed_in": "r²SCAN", "starting_structure": "a calculated one from the Alexandria database"}, "values": {"mean_charges_e": {"Mg": 1.6, "Hf": 1.65, "Ir": -2.48, "Cu": -0.77}, "mean_basin_volumes_Å3": {"Mg": 5.2, "Hf": 13.4, "Ir": 28.3, "Cu": 17.0}}, "ground_state": {"method": "r²SCAN", "program": "our DFT code", "energy_above_hull_meV_per_atom": 59, "magnetic_order": "none"}, "run_times": {"this_property": ["Our DFT code, r²SCAN single point with Bader charges (4 atoms, 15×15×15 k-mesh): 18 s on 4 vCPUs (AMD EPYC)."]}}